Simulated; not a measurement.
{"property": "adsorption energy", "adsorbate": "CH4", "adsorbate_name": "methane", "adsorbate_formula": "CH4", "surface": "bare α-MoO₃(010)", "series": ["Adsorption of the hydrides of C, N, O and F on bare α-MoO₃(010), changing the element", "Adsorption of CH4 on bare oxides, changing the oxide"], "definition": "The energy of the slab with one adsorbate, less those of the relaxed clean slab and the free adsorbate, so that a negative one means binding. It has no zero-point, thermal or spin–orbit term.", "method": "Plane-wave PAW DFT, with a dipole correction and Gaussian smearing of 0.01 eV, extrapolated to none. r²SCAN+rVV10 relaxed the slabs at a cutoff of 570 eV with a shifted 2×2 mesh. rev-vdW-DF2, RPBE-D3, HSE06-D3 and ωB97M-V are self-consistent single points on those structures, at 510 eV (570 for ωB97M-V). D3 is the dftd3 library's, with zero damping for RPBE and Becke–Johnson damping for HSE06. The free adsorbate is in a box, at Γ. The DFT code's cutoffs are the middle of a smooth edge, and its single points have its search for lower electronic states. The slab's runs have no spin, and that with the adsorbate was tested for a magnetic state.", "slab": "The slab was cut from the bulk crystal, with one double layer of octahedra, of which the lower Mo and two in three of their O are held. Its cell has 54 O and 18 Mo, and one adsorbate on one side, which is 0.77 per nm².", "search": "The learned potential PET-MAD with D3 proposed poses from 80 starts and 48 further moves. DFT took a few steps in 10 trials, and went on to relax 4. The search was for the whole molecule, and didn't look for its reactions, whose products may lie much lower. Starts were put in contact, so a barrier may lie between the gas and a structure here.", "known_errors": "Against 25 measured energies of small molecules on bare MgO, TiO₂ and ZnO, r²SCAN+rVV10 passed our check. It missed them by 0.12 eV on average (20% of their mean), always binding too strongly, and changes between like cases by 0.08 eV (23%). The other methods' errors in the energies were 9% in rev-vdW-DF2, 17% in RPBE-D3, 24% in HSE06-D3 and 19% in ωB97M-V. In 76 adsorptions of molecules on silicon and, less often, its oxide and nitride, mostly weak ones, the mean differences from our values corrected to CCSD(T) were 8% (0.05 eV) for r²SCAN+rVV10, 10% for rev-vdW-DF2, 12% for ωB97M-V, 15% for RPBE-D3 and 17% for HSE06-D3. In 70 random cases, two searches that were at least as thorough as this one differed by over 0.05 eV in five (by up to 1.2 eV, or about 50%), and in a sixth only one of them found a minimum with the molecule whole. So a lower structure is missed in a few per cent or more. In 25 cases, 1.3 to 2 times the area moved the energy by 0.02 eV on average (1%), and 0.19 at most. In 27 cases on nine crystalline faces, a slab half as thick again moved it by 0.01 eV on average (1%) and 0.08 at most, but on rutile TiO₂(110) the thickness moved it by up to 0.3 eV (12%).", "notes": ["The face's indices are those of the setting Pbnm. The slab is one sheet, which is too thin for a step that removes Mo."], "adsorption_energy_eV": {"r²SCAN+rVV10": -0.12, "rev-vdW-DF2": -0.08, "RPBE-D3": -0.11, "HSE06-D3": -0.12, "ωB97M-V": -0.13}, "agreement": "The 5 functionals agree on the sign. They span 0.05 eV, or 42% of r²SCAN+rVV10's value.", "in_r²SCAN+rVV10": {"geometry": {"about": "A bond here is a distance within 0.4 Å of the sum of two covalent radii, or 0.3 Å with H.", "binding": "No atom of it is within bonding distance of the surface, and it has no ordinary hydrogen bond.", "pair_that_comes_nearest_to_a_bond_ang": {"adsorbate H to surface Mo": 3.56}, "height_of_its_lowest_C_over_the_outermost_O_ang": 1.85, "its_most_changed_bonds_free_and_adsorbed_ang": {"C–H": [[1.087, 1.089], [1.088, 1.087], [1.088, 1.087], [1.087, 1.088]]}, "largest_move_in_the_slab_but_for_H_ang": {"O": 0.06}, "shortest_distance_to_its_periodic_images_ang": 9.54}, "parts_of_the_energy_eV": {"straining_the_slab": 0.01, "straining_the_adsorbate": 0.0, "joining_the_two_in_those_shapes": -0.13}, "rVV10's_term_within_the_whole_eV": -0.1, "bader_charges_e": {"net_on_the_adsorbate's_atoms": 0.01}, "dipole_of_the_free_adsorbate_debye": 0.0, "shift_of_the_vacuum_level_on_adsorption_eV": -0.07, "vibrations": {"about": "Harmonic and unscaled. The slab is fixed. Modes against the surface are rough, and those under 100 cm⁻¹ aren't listed.", "free_per_cm": [3151, 3149, 3149, 3031, 1561, 1561, 1326, 1325, 1325], "adsorbed_per_cm": [3156, 3154, 3135, 3028, 1548, 1548, 1323, 1316, 1315, 165, 143], "change_of_zero_point_energy_on_adsorption_eV": 0.03}, "structure": {"about": "In Å, from the slab's nearest atom, with z along the outward normal.", "cell_ang": [[11.036, 0.0, 0.0], [0.0, 11.71, 0.0], [0.0, 0.0, 23.0]], "adsorbate": ["C 2.01 -1.97 1.85", "H 1.88 -1.92 0.77", "H 3.07 -1.99 2.08", "H 1.53 -2.88 2.22", "H 1.55 -1.10 2.30"], "nearest_atoms_of_the_slab": ["O 0.00 0.00 0.00", "O 3.75 0.01 0.00", "O 0.01 -3.96 -0.01", "O 3.74 -3.97 -0.01", "O 3.72 -2.04 -1.85", "O 0.04 -2.04 -1.86", "O 1.88 -0.17 -2.18", "Mo 3.72 -3.77 -1.66", "Mo 0.03 -3.77 -1.66", "O 1.88 -4.07 -2.19", "Mo 0.03 0.14 -1.66", "Mo 3.72 0.14 -1.66"]}}, "orbital_levels_from_the_vacuum_eV": {"about": "A thin slab's edges differ from a thick crystal's, and may be those of either face. An empty level within 1.2 eV of the vacuum is left out.", "r²SCAN+rVV10": {"clean_slab_over_the_whole_zone": {"highest_filled": -8.9, "lowest_empty": -6.58}, "free_adsorbate": {"highest_filled": -9.78}, "clean_slab_on_the_mesh": {"highest_filled": -9.01, "lowest_empty": -6.4}, "with_the_adsorbate_on_the_mesh": {"highest_filled": -8.94, "lowest_empty": -6.33, "shares_of_those_on_the_adsorbate": [0.0, 0.0]}}, "HSE06": {"clean_slab_over_the_whole_zone": {"highest_filled": -9.62, "lowest_empty": -6.35}, "free_adsorbate": {"highest_filled": -10.58}, "clean_slab_on_the_mesh": {"highest_filled": -9.74, "lowest_empty": -6.15}, "with_the_adsorbate_on_the_mesh": {"highest_filled": -9.68, "lowest_empty": -6.09, "shares_of_those_on_the_adsorbate": [0.0, 0.0]}}}, "runs_below": "They are those on the slab with its adsorbate, and any that ran out of memory. The references' had like inputs, and are left out with their warnings. The first steps were stopped after six on purpose, which the DFT code can call a failure.", "run_times": ["search for poses with the learned potential PET-MAD-S 1.6.0 and D3 (77 atoms): 1,130 s on 16 vCPUs (AMD EPYC).", "r²SCAN+rVV10 first steps from several poses in the DFT code, 3 runs (77 atoms): 221 to 1,276 s each on 8 vCPUs (AMD EPYC, Intel Xeon).", "r²SCAN+rVV10 relaxation, 3 runs (77 atoms): 46 to 162 s each on 8 vCPUs (AMD EPYC).", "r²SCAN+rVV10 forces at displaced structures, for vibrations, in the DFT code (77 atoms): 1,219 s on 8 vCPUs (AMD EPYC).", "r²SCAN+rVV10 single point, 2 runs (77 atoms): 367 to 510 s each on 8 vCPUs (AMD EPYC, Intel Xeon).", "rev-vdW-DF2 and RPBE single points (77 atoms): 144 s on 8 vCPUs (Intel Xeon).", "HSE06 single point (77 atoms): 1,318 s on 8 vCPUs (AMD EPYC).", "run in the DFT code that needed more memory: 3,695 s on 8 vCPUs (Intel Xeon).", "ωB97M-V single point (77 atoms): 1,776 s on 16 vCPUs (Intel Xeon)."]}